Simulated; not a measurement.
{"formula": "La4MgCo", "space_group": "F-43m", "property": "Bader charges", "method": {"name": "r²SCAN, with Bader's analysis of the density", "program": "our DFT code", "known_error": "In our tests on over 100 crystals, our DFT code's and VASP's mean charges of an element differed by 0.01 e in the median, and by about 0.3 e at most, in perchlorates, where our DFT code's match a calculation with all the electrons."}, "notes": ["Sites are numbered by element in the order of the structure's list, and are given only where an element's atoms differ by 0.05 e or more.", "A Bader charge is not an oxidation state: in a salt it's usually smaller, and in an alloy it also counts how the atoms share the space.", "Our own script averages the atoms' charges, and gives any maximum of the density on a bond between two like atoms of a non-metal or metalloid to those atoms.", "Electrons between the atoms, as in an electride, count as an atom's unless the density has a maximum there.", "The remaining notes are on the crystal's structure and ground state.", "r²SCAN puts the magnetic metals Cr, Fe and Co too low in energy beside many of their compounds, so one that has been made can seem unstable, most of all where that element is among its competing phases."], "values": {"mean_charges_e": {"La": 0.6, "Mg": -0.6, "Co": -1.65}, "charges_of_unlike_sites_e": {"La1": 0.78, "La2": 0.45, "La3": 0.63}, "mean_basin_volumes_Å3": {"La": 30.7, "Mg": 28.9, "Co": 25.1}, "electrons_outside_the_atoms_per_formula_unit": 0.14}, "structure": {"cell": {"a": 14.185}, "sites": [["La", "16e", 0.0933, 0.0933, 0.0933], ["La", "24f", 0.3089, 0, 0], ["La", "24g", 0.5624, 0.25, 0.25], ["Mg", "16e", 0.3275, 0.3275, 0.3275], ["Co", "16e", 0.8898, 0.8898, 0.8898]], "relaxed_in": "r²SCAN", "starting_structure": "a calculated one from the Materials Project"}, "ground_state": {"method": "r²SCAN", "program": "our DFT code", "energy_above_hull_meV_per_atom": 19, "magnetic_order": "none"}, "notes_on_the_results": {"notes": ["The density has maxima away from the nuclei, whose 0.14 electrons per formula unit belong to no atom."]}, "run_times": {"this_property": ["Our DFT code, r²SCAN single point with Bader charges (24 atoms, 5×5×5 k-mesh): 79 s on 4 vCPUs (AMD EPYC)."]}}